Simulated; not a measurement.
{"formula": "TaV2C2", "space_group": "R-3m", "property": "relaxed structure and formation energy", "method": {"name": "r²SCAN", "program": "dft", "known_error": "On alloys and other crystals with few anions or none in our tests, it missed measured formation enthalpies by 0.05 eV per atom and volumes by 1.5% on average. Its competing phases and elements may have used one too. Put on one zero, their energies agreed within 0.13 meV per atom in nine of ten, but about one magnetic run in fifty ended in another state."}, "notes": ["A learned potential took the relaxation's first steps, and DFT finished it. No distortion of lower symmetry was looked for, except any that an order of spins or orbitals brings, so the crystal may be unstable against one.", "The values with spin–orbit coupling rest on a further run, with no atom moved. All the others leave it out.", "The hull is built from a list of measured and predicted phases of these elements, in the same method. Most of those were relaxed by a learned potential and then loosely by DFT, which in a few left the potential's cell as it was.", "In our tests the cohesive energies of 22 transition metals missed by 0.4 eV per atom on average, and a compound carries its elements' errors in proportion.", "The states at the Fermi level are averaged over about 0.1 eV.", "The formation energy is relative to bcc Ta, bcc V and graphite.", "Our list of phases has no other structure of this formula, so none was compared."], "values": {"formation_energy_eV_per_atom": -0.593, "energy_above_hull_meV_per_atom": 66, "cohesive_energy_eV_per_atom": 7.1, "band_gap_eV": 0.0, "states_at_fermi_level_per_eV_per_atom": 0.49, "unenhanced_sommerfeld_coefficient_mJ_per_K2_per_mol_of_atoms": 1.14, "density_g_per_cm3": 9.21, "volume_Å3_per_atom": 11.07, "magnetic_order": "none", "formation_energy_with_spin_orbit_eV_per_atom": -0.591, "band_gap_with_spin_orbit_eV": 0.0, "states_at_fermi_level_with_spin_orbit_per_eV_per_atom": 0.48, "dimensions_of_bonding": 3, "is_polar": false, "nearest_neighbours_Å": {"V–C": 2.02, "Ta–C": 2.22}, "neighbours": {"Ta": "6 C at 2.22 Å, 6 V at 2.96 Å and 6 Ta at 3.02 Å [TaC₆ octahedron, angles 86 to 94°]", "V": "3 C at 2.02 Å, 9 V (3 at 2.82 and 6 at 3.02 Å) and 3 Ta at 2.96 Å", "C": "3 V at 2.02 Å and 3 Ta at 2.22 Å"}, "lowest_mixture_of_other_formulas": [{"formula": "V6C5", "space_group": "P3_112", "share_of_atoms": 0.55, "formation_energy_eV_per_atom": -0.662, "structure_is_from": "the Materials Project"}, {"formula": "Ta2C", "space_group": "P-3m1", "share_of_atoms": 0.3, "formation_energy_eV_per_atom": -0.698, "structure_is_from": "the Materials Project"}, {"formula": "V2C", "space_group": "Pnma", "share_of_atoms": 0.15, "formation_energy_eV_per_atom": -0.572, "structure_is_by_analogy": true}], "energy_above_that_mixture_meV_per_atom": 66}, "structure": {"cell": {"a": 3.02, "c": 21.026}, "sites": [["Ta", "3a", 0, 0, 0], ["V", "6c", 0, 0, 0.2195], ["C", "6c", 0, 0, 0.3985]], "relaxed_in": "r²SCAN", "before_relaxation": {"source": "a calculated one from the Alexandria database", "space_group": "R-3m", "cell": {"a": 3.037, "c": 21.101}, "sites": [["Ta", "3a", 0, 0, 0], ["V", "6c", 0, 0, 0.2195], ["C", "6c", 0, 0, 0.3984]]}}, "notes_on_the_results": {"notes": ["The V₂C in the mixture lies 9 meV per atom below a measured form, which is in space group Pbcn (COD 1533881).", "No lower state came from starting with parallel or opposed spins. The first, coarse run had moments, which died in the relaxation."]}, "run_times": {"relaxation_and_ground_state": ["The learned potential PET-OMat, first guess at the structure, which DFT may not use (5 atoms): 8 s on 4 vCPUs (Intel Xeon).", "r²SCAN single point, 10 runs: from 6 s (5 atoms, 200 k-points, spin-polarised) to 13 s (10 atoms, 361 k-points, spin-polarised, light settings) on 4 vCPUs (AMD EPYC), summing to 85 s.", "r²SCAN single point, 2 runs (10 atoms, 392 k-points, spin-polarised, light settings): 10 to 12 s each on 16 vCPUs (AMD EPYC).", "r²SCAN relaxation, 3 runs (5 atoms): from 6 s (784 k-points, spin-polarised, 6 steps) to 9 s (2,000 k-points, 4 steps) on 16 vCPUs (AMD EPYC), summing to 24 s.", "r²SCAN single point with band energies (5 atoms, 1,024 k-points, bands at 438 k-points): 13 s on 4 vCPUs (AMD EPYC).", "r²SCAN single point with density of states (5 atoms, 432 k-points, 3,456-point k-mesh for the density of states): 7 s on 4 vCPUs (AMD EPYC).", "r²SCAN+SOC single point with density of states (5 atoms, 432 k-points, 3,456-point k-mesh for the density of states): 10 s on 16 vCPUs (AMD EPYC).", "Together these used 22 vCPU-minutes."]}}